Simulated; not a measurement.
{"formula": "Na4UTe5", "space_group": "I4/m", "property": "relaxed structure and formation energy", "method": {"name": "r²SCAN+rVV10", "program": "dft", "known_error": "On compounds of Pa to Cm in our tests, with or without rVV10, it missed over 50 measured formation enthalpies by 0.07 to 0.08 eV per atom and 147 volumes by 2.2% on average. Its competing phases and elements may have used any of our builds. Put on one zero, their energies agreed within 0.13 meV per atom in nine of ten, but about one magnetic run in fifty ended in another state."}, "notes": ["A learned potential took the relaxation's first steps, and DFT finished it. No distortion of lower symmetry was looked for, except any that an order of spins or orbitals brings, so the crystal may be unstable against one.", "The values with spin–orbit coupling rest on a further run, with no atom moved and the spins started along c. All the others leave it out. With Pa to Cm we haven't tested the coupling's effect on the formation energy against measurement, and it can differ much between functionals and between programs.", "The hull is built from a list of measured and predicted phases of these elements, in the same method. Most of those were relaxed by a learned potential and then loosely by DFT, which in a few left the potential's cell as it was.", "In our tests the cohesive energies of Th to Cm missed by up to 1 eV per atom.", "The states at the Fermi level are averaged over about 0.1 eV.", "A label such as Te1 counts that element's sites, in the structure's order.", "The formation energy is relative to bcc Na, α-U and trigonal Te.", "Our list of phases has no other structure of this formula, so none was compared.", "A partly filled 5f shell has several states in r²SCAN, and a calculation can end in one that is up to 0.1 eV per atom above the lowest, with another gap and another ranking of the magnetic orders. In our tests, r²SCAN's volumes for metals with moments on uranium ran from 4% too small to 7% too large.", "The moments on uranium are the spins alone, without the orbital moment, which opposes the spin and is usually as large or larger. The real moments on uranium, and their order, may be quite different, and in many such metals they vanish.", "Uranium has no stable isotope, so this crystal is radioactive.", "DFT can miss strong correlation in the 5f bands of uranium, so the real states at the Fermi level may be quite different.", "r²SCAN+rVV10 can give a metal moments that are too large, or that the real one lacks, and can choose the wrong order."], "caution": "Some of these results are doubtful; see the notes after them.", "values": {"formation_energy_eV_per_atom": -0.925, "energy_above_hull_meV_per_atom": 90, "cohesive_energy_eV_per_atom": 3.23, "band_gap_eV": 0.0, "states_at_fermi_level_per_eV_per_atom": 0.46, "unenhanced_sommerfeld_coefficient_mJ_per_K2_per_mol_of_atoms": 1.09, "density_g_per_cm3": 5.13, "volume_Å3_per_atom": 31.33, "magnetic_order": "antiferromagnetic", "kind_of_order_is_decided_in_this_method": true, "net_moment_μB_per_formula_unit": 0.0, "formation_energy_with_spin_orbit_eV_per_atom": -0.939, "band_gap_with_spin_orbit_eV": 0.0, "states_at_fermi_level_with_spin_orbit_per_eV_per_atom": 0.51, "dimensions_of_bonding": 3, "is_polar": false, "nearest_neighbours_Å": {"U–Te": 2.95, "Na–Te": 3.13}, "neighbours": {"Na": "6 Te at 3.13 to 3.30 Å [NaTe₆ octahedron, angles 80 to 95°]", "U": "6 Te (4 at 2.95 and 2 at 3.12 Å) [UTe₆ octahedron]", "Te1": "2 U at 3.12 Å and 4 Na at 3.16 Å", "Te2": "1 U at 2.95 Å and 5 Na at 3.13 to 3.30 Å"}, "lowest_mixture_of_other_formulas": [{"formula": "Na2UTe3", "space_group": "C2/m", "share_of_atoms": 0.6, "formation_energy_eV_per_atom": -1.124, "structure_is_by_analogy": true}, {"formula": "Na2Te", "space_group": "Fm-3m", "share_of_atoms": 0.24, "formation_energy_eV_per_atom": -1.104, "structure_is_from": "the Materials Project"}, {"formula": "NaTe3", "space_group": "P-3c1", "share_of_atoms": 0.16, "formation_energy_eV_per_atom": -0.471, "structure_is_from": "the Materials Project"}], "energy_above_that_mixture_meV_per_atom": 90}, "structure": {"cell": {"a": 10.021, "c": 6.239}, "sites": [["Na", "8h", 0.1981, 0.4107, 0], ["U", "2a", 0, 0, 0], ["Te", "2b", 0, 0, 0.5], ["Te", "8h", 0.0919, 0.7208, 0]], "relaxed_in": "r²SCAN+rVV10", "before_relaxation": {"source": "a calculated one from the Alexandria database", "space_group": "I4/m", "cell": {"a": 10.166, "c": 6.211}, "sites": [["Na", "8h", 0.1954, 0.4038, 0], ["U", "2a", 0, 0, 0], ["Te", "2b", 0, 0, 0.5], ["Te", "8h", 0.0892, 0.7274, 0]]}}, "notes_on_the_results": {"notes": ["Through its 6 Te, Na shares edges with 9 Na and 3 U, and corners with 5 Na (Na–Te–Na 170 to 180°) and 1 U. Through its 6 Te, U shares edges with 12 Na, and corners with 4 Na and 2 U (U–Te–U 180°).", "In its magnetic order, a distortion strains the crystal by up to 0.4%, which is averaged out in the structure that is given."]}, "run_times": {"relaxation_and_ground_state": ["The learned potential PET-OMat, first guess at the structure, which DFT may not use (10 atoms): 14 s on 4 vCPUs (AMD EPYC).", "r²SCAN+rVV10 single point, 5 runs (10 atoms): from 14 s (108 k-points, light settings) to 36 s (32 k-points, spin-polarised) on 4 vCPUs (Intel Xeon), summing to 2.0 min.", "r²SCAN+rVV10 single point, 18 runs (spin-polarised): from 10 s (10 atoms, 108 k-points, light settings) to 4.2 min (20 atoms, 180 k-points) on 16 vCPUs (Intel Xeon), summing to 17 min.", "r²SCAN+rVV10 relaxation, 5 runs: from 98 s (10 atoms, 160 k-points, 6 steps) to 6.0 min (20 atoms, 45 k-points, spin-polarised, 7 steps) on 16 vCPUs (Intel Xeon), summing to 15 min.", "r²SCAN+rVV10 relaxation (20 atoms, 45 k-points, spin-polarised, 6 steps): 33 min on 32 vCPUs (Intel Xeon).", "r²SCAN+rVV10 relaxation, with its SCF unconverged (20 atoms, 45 k-points, spin-polarised): 7.4 min on 16 vCPUs (Intel Xeon).", "r²SCAN+rVV10 single point with band energies (20 atoms, 180 k-points, bands at 259 k-points, spin-polarised): 4.8 min on 16 vCPUs (Intel Xeon).", "r²SCAN+rVV10 single point with density of states (20 atoms, 40 k-points, 320-point k-mesh for the density of states, spin-polarised): 1.7 min on 16 vCPUs (Intel Xeon).", "r²SCAN+rVV10+SOC single point with density of states (20 atoms, 40 k-points, 320-point k-mesh for the density of states): 39 min on 16 vCPUs (Intel Xeon).", "Together these used 41 vCPU-hours."]}}